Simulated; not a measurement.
{"formula": "BiCO3", "space_group": "R-3m", "property": "lattice thermal conductivity", "of": {"temperature_K": 600}, "method": {"name": "the phonons' Boltzmann equation with three-phonon, four-phonon and isotope scattering, and wave-like tunnelling between branches, on forces from r²SCAN+rVV10", "program": "The DFT code, phono3py 4.13 and FourPhonon 1.3, with our own scripts for the force constants", "known_error": "In our tests near 300 K, some in PBEsol, crystals that were too anharmonic for this method or had imaginary modes came out at 0.3 to 4 times the measured value."}, "notes": ["The crystal is taken as perfectly ordered, and any mixing of its elements on one kind of site, as in a solid solution, would usually lower the conductivity, and greatly if their masses differ widely.", "Wavevectors q are in the reciprocal axes of the conventional cell.", "The vibrations are calculated without spin–orbit coupling, which can shift them with such heavy atoms.", "The remaining notes are on the crystal's structure and ground state.", "Without spin–orbit coupling, a wide gap in r²SCAN+rVV10 of an oxide of Bi is typically within about 10% of the measured edge of absorption.", "With spin–orbit coupling a gap in r²SCAN+rVV10 is usually too narrow, so it needn't be nearer the real one than the gap without."], "caution": "Some of these results are doubtful; see the notes after them.", "values": {"conductivity_W_per_m_K": null}, "structure": {"cell": {"a": 5.049, "c": 18.066}, "sites": [["Bi", "6c", 0, 0, 0.0857], ["C", "6c", 0, 0, 0.4153], ["O", "18h", 0.1467, 0.8533, 0.4157]], "relaxed_in": "r²SCAN+rVV10", "starting_structure": "a calculated one from the Alexandria database"}, "ground_state": {"method": "r²SCAN+rVV10", "program": "dft", "energy_above_hull_meV_per_atom": 63, "magnetic_order": "none"}, "notes_on_the_results": {"notes": ["The conductivity isn't settled, since at 600 K the calculated widths of its phonons are on average 22.1% of their frequencies, counting none as over 100%, and we trust this perturbation theory only up to 8%. Without four-phonon scattering, whose calculated rates are unsure once they are so high, the mean width would be 8.7%. The fitted force constants give no imaginary phonon.", "Much of the heat would pass by tunnelling between modes, which this method overestimates in a crystal of weakly bound layers, chains or molecules. The solution itself came to 1.16 W/(m K), as a mean over directions. That and the figures below may be far off, and count as no values. In our tests, crystals that were too anharmonic mostly came out at 0.4 to 0.9 times their measured conductivities, but CuI at 4 times. The force constants were fitted to the forces in 96 randomly displaced supercells, with Born charges found by perturbation theory with r²SCAN.", "By direction, the solution came to 1.46 W/(m K) in the plane of a and b, and 0.56 along c. The lowest isn't settled, since much of it is tunnelling between modes, which this method overestimates across weakly bound layers or chains.", "The heat capacity is 2.61 MJ/(m³ K). In displacements as large as classical thermal motion's, the cubic forces are 17% of the harmonic ones. The strongest bonds set that figure, which says little of a loosely held atom. Over all the modes, most of which carry little heat, the phonons' widths are on average 22.1% of their frequencies, and would be 8.7% without four-phonon scattering. Four-phonon collisions make 38% of the scattering of those that carry the heat.", "Half of the heat is carried by phonons below 50 cm⁻¹, and nine tenths below 258, in a spectrum that reaches 1519 and whose widest gap runs from 282 to 696. Half is carried by free paths of over 2.6 nm, in modes that hold 2.2% of the heat capacity. Half is carried by phonons that are faster than 2.1 km/s, and half by those that live longer than 1.5 ps. These medians follow whichever modes still carry the heat, so more scattering can raise them.", "By frequency, in steps of 100 cm⁻¹ from zero, the shares of the heat are 69, 14, 9, 0, 0, 0, 0 and 8%. By branch, counted from the lowest at each wavevector, the first 6 carry 24, 13, 15, 7, 12 and 1%, and the other 24 together 29%.", "These are the 8 modes with the largest shares of the heat on this mesh of 1,089 wavevectors, each with its number of equivalent wavevectors, its frequency, speed and lifetime, and their joint share: branch 1 at q = (1/11, 0, 0), ×6, 9 cm⁻¹, 1.3 km/s, 53 ps, 4.3%; branch 3 at q = (1/11, 0, 0), ×6, 38 cm⁻¹, 5.2 km/s, 2.0 ps, 2.7%; branch 3 at q = (1/11, 0, 1/3), ×6, 37 cm⁻¹, 4.9 km/s, 2.4 ps, 2.4%; branch 2 at q = (1/11, 0, 0), ×6, 18 cm⁻¹, 2.3 km/s, 9.3 ps, 2.3%; branch 3 at q = (0, 1/11, 1/3), ×6, 39 cm⁻¹, 4.9 km/s, 2.4 ps, 2.3%; branch 1 at q = (0, 1/11, 1/3), ×6, 18 cm⁻¹, 2.1 km/s, 8.9 ps, 1.7%; branch 1 at q = (1/11, 1/11, 1/3), ×12, 22 cm⁻¹, 1.9 km/s, 6.8 ps, 1.6%; branch 3 at q = (1/11, 0, 2/3), ×6, 39 cm⁻¹, 3.7 km/s, 3.2 ps, 1.5%. The modes nearest Γ also stand for the longer waves that the mesh misses, so their shares, and those of the lowest frequencies, depend on the mesh. The four-phonon rates are sampled at random, so the lifetime and share of a mode that is scattered mostly that way can be far off.", "It would be 93% higher without four-phonon scattering, the same with one isotope of each element, and 2% lower by relaxation times, which treat every collision as resisting the flow. The rise without four-phonon scattering is more than those collisions' share suggests, partly since it rests on modes with little other scattering, which are sampled coarsely. Tunnelling between modes gives 43% of it, or 0.50 W/(m K), which is left out of the shares of the heat above. Our own correction for the longest sound waves, which phono3py's mesh samples poorly, gives 6% of the conductivity. In grains of 100 nm, whose walls scatter every phonon, it is 1.10 W/(m K), or 95% as much. That includes 0.50 W/(m K) of tunnelling, which was calculated again with the walls' scattering added to the modes' widths. Of the heat in those grains, tunnelling aside, half is carried below 57 cm⁻¹ and nine tenths below 269, and the lowest three branches carry 47%. Tunnelling isn't calculated again for the mean values without four-phonon scattering and with one isotope of each element, but is held at 0.50 W/(m K).", "By the fitted force constants, the lowest optical mode at Γ is 43 cm⁻¹, moving the atoms mostly perpendicular to c, with 76% of its kinetic energy on Bi and 20% on O; and the lowest mode of the waves that double the cell, at q = (0, 0, 3/2), is 31 cm⁻¹, moving the atoms mostly perpendicular to c, with 73% of its kinetic energy on Bi and 21% on O. Under 40 cm⁻¹ the fit can be off by tens of cm⁻¹, and can hide a weak instability. A mode can be low because its atoms are heavy, so these shares needn't show which atom is held most loosely.", "At 600 K its phonons are strongly damped. Heat then also shifts their frequencies, which is left out, and can change the value by a third or more. The widths and the four-phonon share may be too high, and the conductivity too low, since the crystal has stiff bonds, with phonons up to 1519 cm⁻¹, and where such bonds swing, as in a molecular ion, this method can overstate four-phonon scattering.", "A separate calculation of its harmonic spectrum, by frozen waves, found no imaginary mode at its own wavevectors.", "The remaining notes are on the crystal's structure and ground state.", "The crystal's relaxation began in space group C2/m with 10 atoms in the primitive cell, and ended within 0.03 Å of the higher symmetry of space group R-3m."]}, "run_times": {"this_property": ["Drawing of randomly displaced supercells: 1 s on 4 vCPUs (AMD EPYC).", "r²SCAN+rVV10 single point, 68 runs: from 8 s (30 atoms, 6 k-points) to 17 s (40 atoms, 2×2×2 k-mesh) on 4 vCPUs (AMD EPYC), summing to 15 min.", "r²SCAN+rVV10 single point, 32 runs (50 atoms): from 6 s (6 k-points) to 12 s (2×2×2 k-mesh) on 16 vCPUs (AMD EPYC), summing to 4.3 min.", "r²SCAN DFPT permittivity and Born charges with their ground state (10 atoms, 108 k-points, further k-points of its own for the field's response): 30 s on 16 vCPUs (AMD EPYC).", "phono3py and FourPhonon, phonon Boltzmann transport with three-phonon scattering and randomly sampled four-phonon processes, after a fit of force constants to given forces (10 atoms, 1,089 three-phonon q-points): 3.5 min on 16 vCPUs (AMD EPYC).", "Together these used 3.2 vCPU-hours."]}}